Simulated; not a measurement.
{"formula": "SrCN2", "space_group": "R-3m", "property": "point defect", "of": {"defect": "interstitial Cu"}, "method": {"name": "r²SCAN supercell at one k-point, searched from several starting structures in PBEsol, corrected for its size, and set against HSE06's band edges", "program": "VASP 6.6.1, with our DFT code for the band edges and the permittivity, and pydefect 0.10.1 for the correction", "known_error": "This sort of defect wasn't checked systematically, but donors' levels deeper than 0.1 eV were 0.4 eV from measured ones on average, and anion vacancies' 0.6 eV; formation energies were 0.5 eV off for Schottky and Frenkel pairs, nearly all in halides, and a like calculation of neutral oxygen vacancies was 0.8 eV off."}, "notes": ["Charges from +3 to −1 were calculated, in a supercell of 48 atoms whose images lie 9.7 Å apart. There, at one mean-value k-point, away from Γ, VASP relaxed 14 defect structures with PBEsol, and then, with r²SCAN, the best at each charge that the defect held. A relaxation stops, often at its first step in the second functional, once it is predicted to gain under 4 meV more in the first or 8 meV in the second, and that gain is counted. One that runs out of steps may have up to 50 meV left. The size correction (after Kumagai and Oba) uses a static permittivity of 6.2 to 9.5 by axis.", "The remaining notes are on the crystal's structure and ground state.", "The gap in r²SCAN is typically 20 to 30% too narrow, by our tests."], "caution": "Some of these results are doubtful; see the notes after them.", "values": {"host_band_gap_eV": 4.38, "stable_charges": [2, 1, -1], "further_charges_may_be_stable": true, "transition_levels": [{"charges": "+2/+1", "above_valence_band_eV": 0.04, "below_conduction_band_eV": 4.34}, {"charges": "+1/-1", "above_valence_band_eV": 3.4, "below_conduction_band_eV": 0.98}], "formation_energy_with_fermi_level_at_valence_band_top_eV": {"+2": 0.09, "+1": 0.14, "0": 3.57, "-1": 6.93}, "formation_energy_with_fermi_level_in_mid_gap_eV": 2.33, "growth_for_these_energies": {"favours_the_defect": "most", "chemical_potentials_from_elements_at_0_K_eV": {"Cu": 0.0}, "in_equilibrium_with": ["elemental Cu"]}, "unpaired_electrons": {"+2": 1, "+1": 0, "-1": 0}, "capture_of_a_carrier": {"charge_before": -1, "captures": "hole", "zero_phonon_line_eV": 3.37, "relaxation_energy_eV": 1.33, "mean_phonon_energy_meV": 29, "huang_rhys_factor": 46.7, "classical_barrier_to_nonradiative_capture_eV": 0.78, "emission_peak_if_radiative_eV": 2.04, "emission_width_at_300_K_eV": 0.65}}, "structure": {"cell": {"a": 3.973, "c": 15.095}, "sites": [["Sr", "3a", 0, 0, 0], ["C", "3b", 0, 0, 0.5], ["N", "6c", 0, 0, 0.4185]], "relaxed_in": "r²SCAN", "starting_structure": "a measured one from the Crystallography Open Database"}, "ground_state": {"method": "r²SCAN", "program": "our DFT code", "energy_above_hull_meV_per_atom": 0, "magnetic_order": "none"}, "notes_on_the_results": {"notes": ["Aligned by the mean electrostatic potential, HSE06's valence-band top lies 0.50 eV below r²SCAN's, and its conduction-band bottom 0.33 eV above r²SCAN's, whose gap is 3.55 eV with the supercell's settings. Unless it is said below, a deep level stays put while those edges move, so its depth changes by that edge's shift.", "The level (+1/−1) takes more than one electron at once, but there the charge 0 lies 0.03 eV higher, so near that a negative U isn't shown.", "At a charge of +1, it has 3 N at 2.04 Å and 2 C at 2.46 Å. At a charge of +2, with one unpaired electron and 44% of the atoms' spin on one Cu, it has 3 N at 1.92 to 1.96 Å. At a charge of −1, it has 3 C at 2.61 Å, 6 N at 2.79 to 2.98 Å and 4 Sr at 2.89 to 3.01 Å.", "At a charge of −1 the defect can capture a hole from the valence-band top, which frees 3.37 eV. The atoms then move, by 8.2 amu^½ Å in mass-weighted distance, and give 1.33 eV to phonons, so the emission peaks at 2.04 eV. Of that relaxation, 0.41 eV is the correction for the cell's size, mostly for the ions' polarisation beyond it. The motion and its forces are only those within the cell. By the forces that set off that motion, the phonons' mean energy is 29 meV, and so the Huang–Rhys factor is 47. That makes the band 0.46 eV wide at half its height in the cold, and 0.65 eV at 300 K. The two states' parabolas cross 0.78 eV up, which is the classical barrier to capture without light. Any error in HSE06's gap passes into these energies. This capture is at the level (0/−1), 3.37 eV above the valence-band top and 1.02 eV below the conduction-band bottom. That isn't among the levels above, since the state at a charge of 0 misses being stable by 0.03 eV where it comes nearest. In that state, with one unpaired electron, it has 3 N at 2.16 Å and 3 C at 2.26 Å. Stiff modes rule the phonons' mean energy, so the Huang–Rhys factor is a lower bound. The hole is taken from its band's edge, though by this method it first traps itself in this crystal, by 0.33 eV, which would lower the zero-phonon line by as much. In our tests in GaN, this method's emission peaks were 0.15 to 0.9 eV too low.", "Where Cu has a partly filled d or f shell, its levels are less sure, since r²SCAN misplaces such a shell. That near the valence-band top, and at so high a charge, (+2/+1) may not lie in the gap at all, given the error of the correction for the cell's size.", "The level (+2/+1) lies inside r²SCAN's own valence band, and would leave the gap if it moved with that edge to HSE06's. By this method, the last hole at a charge of +2 is bound hardly more deeply, if at all, than one that traps itself in the perfect crystal, which gains 0.33 eV with its self-interaction avoided. So it may belong or pass to the host, and that charge may not be stable. Each charge's spin was chosen in PBEsol, at a k-point that splits degenerate levels, so a higher one may be the true one. Only its likeliest places were calculated, so a lower one may have been missed. Only the nearest neighbours are listed, so longer bonds may be left out. HSE06 often makes so wide a gap too narrow, by a few tenths of an eV or, in the widest, by over 2 eV, so levels may lie further from one edge or both than is given, and one just inside the true gap may be missed. The edges' error also passes into the formation energies of charged states, and of those with a shallow or localised carrier.", "Another form of this crystal is 1 meV per atom lower, so this one may be unstable to a distortion that this supercell can't hold."]}, "run_times": {"this_property": ["Our DFT code, r²SCAN single point (4 atoms, 196 k-points): 4 s on 4 vCPUs (AMD EPYC).", "Our DFT code, HSE06 single point with band energies (4 atoms, 108 k-points, bands at 2 k-points): 7 s on 16 vCPUs (AMD EPYC).", "Our DFT code, r²SCAN single point with band energies (4 atoms, 320 k-points, bands at 4 k-points): 6 s on 4 vCPUs (AMD EPYC).", "Our DFT code, r²SCAN DFPT Γ-point phonons, permittivity and Born charges with their ground state (4 atoms, 196 k-points, further k-points of its own for the field's response): 16 s on 4 vCPUs (AMD EPYC).", "pydefect, finite-size charge corrections, 17 runs: 2 to 5 s each on 4 vCPUs, summing to 49 s.", "Its runs, timed or not, include those on the perfect crystal, and any on an element, but not those behind its hull of competing phases."]}}